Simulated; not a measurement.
{"formula": "IrNb3(PO4)6", "space_group": "R3", "property": "band gap", "method": {"name": "HSE06, without phonons or spin–orbit coupling, but for the values that name the coupling", "program": "dft", "known_error": "We have no test on such crystals, and in our tests on nine compounds of Pd, Pt or Ir without moments, none an oxide, fluoride or chloride, HSE06 missed the measured gap by 0.3 eV on average, either way."}, "notes": ["In our tests on eight semiconductors of Ru or Ir, HSE06's gaps were 0.3 eV wider than measured on average, and r²SCAN's were the nearer in six.", "The change that spin–orbit coupling makes to the gap is from HSE06 made self-consistent with it.", "Coordinates of k are in the reciprocal axes of the conventional cell."], "structure": {"cell": {"a": 8.592, "c": 22.291}, "sites": [["Ir", "3a", 0, 0, 0.002], ["Nb", "3a", 0, 0, 0.2171], ["Nb", "3a", 0, 0, 0.4991], ["Nb", "3a", 0, 0, 0.7138], ["P", "9b", 0.0053, 0.2808, 0.105], ["P", "9b", 0.0067, 0.7179, 0.6079], ["O", "9b", 0.0067, 0.8188, 0.5508], ["O", "9b", 0.0041, 0.8153, 0.2664], ["O", "9b", 0.0565, 0.2152, 0.7605], ["O", "9b", 0.0719, 0.2209, 0.0525], ["O", "9b", 0.1471, 0.4786, 0.1167], ["O", "9b", 0.1587, 0.4743, 0.8297], ["O", "9b", 0.1764, 0.7146, 0.3278], ["O", "9b", 0.188, 0.7354, 0.614]], "relaxed_in": "r²SCAN", "starting_structure": "a guess, made by putting other elements into another crystal's structure, and relaxing or resizing it with learned potentials"}, "values": {"band_gap_eV": 2.36, "gap_type": "direct", "valence_top_at": "zone-boundary point k = (0, 0, 1.5)", "conduction_bottom_at": "zone-boundary point k = (0, 0, 1.5)", "least_direct_gap_eV": 2.36, "band_gap_with_spin_orbit_eV": 1.91, "least_direct_gap_with_spin_orbit_eV": 1.91}, "ground_state": {"method": "r²SCAN", "program": "dft", "energy_above_hull_meV_per_atom": 0, "band_gap_eV": 1.31, "band_gap_with_spin_orbit_eV": 0.91, "magnetic_order": "none"}, "run_times": {"this_property": ["HSE06 single point with band energies, 2 runs (34 atoms): 39 s (2×2×2 k-mesh, bands at 3 k-points) and 2.6 min (50 k-points, bands at 5 k-points) on 16 vCPUs (AMD EPYC).", "HSE06+SOC single point with band energies (34 atoms, 2×2×2 k-mesh, bands at 3 k-points): 3.8 min on 32 vCPUs (AMD EPYC).", "Together these used 2.9 vCPU-hours."]}}